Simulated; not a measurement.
{"formula": "K3Sc2InTe6", "space_group": "C2/m", "property": "orbital make-up of the electronic states", "method": {"name": "r²SCAN+rVV10, with Löwdin's projections of the states", "program": "our DFT code", "known_error": "In our tests on 61 crystals, our DFT code and VASP agreed within 0.05 eV on a centre and 1 point on a share nine times in ten, but another choice of orbitals often changes a share by 10 to 60% of itself, and typically moves a centre by 0.1 eV, or by 0.3 for an early metal's d and 0.7 for a metal's p."}, "notes": ["Our DFT code projects the states on free atoms' orbitals, made orthogonal by Löwdin's method, and our own script averages over energy, so counts and shares are approximate.", "A shell's centre is the mean energy of the middle 80% of its filled states, over all its element's atoms, and its marks are the means around their 10% and 90% points. Its count includes its share of the bonds, so a formally empty shell has one too.", "Energies are from the valence-band top, and states are counted down to −17 eV. A shell may have gaps between its marks, so its centre is a mean and needn't be a level. Weight in a distant band can pull a mark far out, and the centre too.", "The shares of the highest filled and the lowest empty state are means over any states that are degenerate with them. Those within 0.3 eV can differ, since a flatter band nearby can outweigh that state.", "The rest of the states lies in shells that aren't named, such as most elements' outer s, or in no orbital, as between the atoms. Most metals' empty p shells aren't projected on, so their neighbours' counts and shares take in part of that weight.", "The d shell of Sc is wide enough to take in part of the neighbours' states, so its weight in the filled states can be too high.", "These states are calculated without spin–orbit coupling, which would split In 5p and Te 5p.", "The remaining notes are on the crystal's structure and ground state.", "Without spin–orbit coupling, a narrow gap in r²SCAN+rVV10 of a compound of Sb, Te, Hg or Tl can be too wide as well as too narrow.", "With spin–orbit coupling a gap in r²SCAN+rVV10 is usually too narrow, so it needn't be nearer the real one than the gap without."], "structure": {"cell": {"a": 7.473, "b": 12.942, "c": 8.46, "beta": 107.12}, "sites": [["K", "2a", 0, 0, 0], ["K", "4g", 0, 0.3345, 0], ["Sc", "4h", 0, 0.1668, 0.5], ["In", "2d", 0, 0.5, 0.5], ["Te", "4i", 0.2301, 0, 0.7006], ["Te", "8j", 0.2355, 0.3316, 0.7011]], "relaxed_in": "r²SCAN+rVV10", "starting_structure": "a calculated one from the Alexandria database"}, "values": {"filled_shells": {"K 3p": {"electrons_per_atom": 6.0, "centre_eV": -14.03, "lower_mark_eV": -14.1, "upper_mark_eV": -14.0}, "Sc 3d": {"electrons_per_atom": 1.6, "centre_eV": -1.89, "lower_mark_eV": null, "upper_mark_eV": -1.0}, "In 5s": {"electrons_per_atom": 1.1, "centre_eV": -5.67, "lower_mark_eV": -10.9, "upper_mark_eV": -4.4}, "In 5p": {"electrons_per_atom": 1.7, "centre_eV": null, "lower_mark_eV": null, "upper_mark_eV": -1.6}, "Te 5s": {"electrons_per_atom": 1.8, "centre_eV": -10.33, "lower_mark_eV": -11.0, "upper_mark_eV": -9.1}, "Te 5p": {"electrons_per_atom": 4.8, "centre_eV": -1.83, "lower_mark_eV": -3.4, "upper_mark_eV": -0.6}}, "shares_within_0.3_eV_of_the_valence_band_top_percent": {"Te 5p": 93, "Sc 3d": 3, "In 5p": 1, "the rest": 2}, "shares_within_0.3_eV_of_the_conduction_band_bottom_percent": {"Sc 3d": 41, "In 5s": 28, "Te 5p": 24, "Te 5s": 1, "the rest": 6}, "shares_of_the_highest_filled_state_percent": {"Te 5p": 96, "In 5p": 2, "the rest": 2}, "shares_of_the_lowest_empty_state_percent": {"Sc 3d": 42, "In 5s": 29, "Te 5p": 22, "Te 5s": 1, "the rest": 6}}, "ground_state": {"method": "r²SCAN+rVV10", "program": "our DFT code", "energy_above_hull_meV_per_atom": 50, "magnetic_order": "none"}, "notes_on_the_results": {"notes": ["Part of In 5p lies far down, among the s bands, which pull its lower mark down to −10.5 eV, and can pull its centre too, which comes out at −4.85 eV, so neither is given as a value.", "Part of Sc 3d lies far down, among the s bands, which pull its lower mark down to −6.4 eV, so that isn't given as a value.", "The highest energy at which K 3p holds most of the states is −13.97 eV, and the next band begins 2.55 eV above that."]}, "run_times": {"this_property": ["Our DFT code, r²SCAN+rVV10 single point with density of states (12 atoms, 100 k-points, 567-point k-mesh for the density of states): 66 s on 16 vCPUs (Intel Xeon)."]}}